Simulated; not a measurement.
{"formula": "Sc3GaO", "space_group": "Cmcm", "property": "phonon spectrum", "method": {"name": "harmonic phonons by finite displacements in r²SCAN", "program": "The DFT code for the forces and phonopy 4.13 for the interpolation, with our own scripts for the force constants and sums", "known_error": "In our tests on crystals that r²SCAN makes metals without moments, the entropy at 298 K was typically 2% from the measured one and at worst 13% too low (13 crystals), the highest optical frequency at Γ, without any longitudinal shift, typically 4% and at worst 14% (14), and the zone's boundary wasn't tested."}, "notes": ["The force constants are from frozen waves at 14 distinct wavevectors, on a superlattice that is at least 13 Å across.", "The electrons are smeared by 0.15 eV, which weakens any anomaly that comes from the Fermi surface.", "The sums over the modes are given whether or not the crystal survives to each temperature, and leave out anharmonicity, thermal expansion and the electrons' part.", "The k-points can move a metal's low modes far: in our tests a denser mesh raised one by half in one metal, and made a large imaginary one real in another.", "An instability that the Fermi surface causes between the calculated wavevectors could be missed, as could a weak one to a uniform strain.", "The Debye temperature is that of a Debye spectrum with the same mean frequency, and can lie far from the usual one, which rests on the sound waves.", "The dispersion's lines are in the reciprocal axes of the conventional cell, and run from Γ up to the wave that doubles the primitive cell. A point with * is interpolated, which is least sure for the lowest branches, and can make a real mode imaginary.", "Wavevectors q are in the reciprocal axes of the conventional cell. After ≡ comes the shortest equivalent one."], "values": {"has_imaginary_modes": false, "highest_frequency_cm-1": 400, "optical_frequencies_at_gamma_cm-1": [112, 133, 137, 150, 151, 154, 162, 177, 188, 196, 202, 207, 210, 229, 241, 250, 259, 260, 271, 292, 302, 368, 372, 385, 385, 388, 399], "frequencies_at_zone_boundary_cm-1": {"q = (1/2, 1/2, 0)": [73, 84, 141, 147, 149, 149, 171, 188, 188, 190, 199, 212, 214, 216, 216, 223, 227, 240, 246, 251, 253, 267, 283, 327, 351, 361, 366, 367, 388, 400], "q = (0, 0, 1/2)": [76, 76, 80, 80, 120, 120, 154, 154, 158, 158, 185, 185, 189, 189, 201, 201, 246, 246, 251, 251, 269, 269, 296, 296, 369, 369, 386, 386, 392, 392], "q = (1/2, 1/2, 1/2)": [77, 77, 140, 140, 151, 151, 174, 174, 198, 198, 203, 203, 212, 212, 226, 226, 237, 237, 246, 246, 256, 256, 307, 307, 357, 357, 366, 366, 396, 396], "q = (1, 0, 1/2) ≡ (0, 1, 1/2)": [86, 86, 117, 117, 120, 120, 142, 142, 176, 176, 177, 177, 195, 195, 217, 217, 245, 245, 254, 254, 255, 255, 280, 280, 352, 352, 381, 381, 390, 390], "q = (1, 0, 0) ≡ (0, 1, 0)": [96, 104, 109, 114, 115, 118, 138, 144, 162, 165, 166, 187, 188, 205, 222, 223, 228, 242, 255, 255, 259, 264, 275, 286, 345, 351, 382, 383, 383, 398]}, "dispersion_cm-1": {"(ζ, 0, 0)": {"ζ = 0": [0, 0, 0, 112, 133, 137, 150, 151, 154, 162, 177, 188, 196, 202, 207, 210, 229, 241, 250, 259, 260, 271, 292, 302, 368, 372, 385, 385, 388, 399], "ζ = 1/2": [80, 87, 145, 147, 148, 148, 172, 186, 190, 191, 192, 209, 210, 215, 222, 232, 233, 239, 242, 249, 256, 266, 283, 327, 352, 361, 365, 367, 388, 400], "ζ = 1": [96, 104, 109, 114, 115, 118, 138, 144, 162, 165, 166, 187, 188, 205, 222, 223, 228, 242, 255, 255, 259, 264, 275, 286, 345, 351, 382, 383, 383, 398]}, "(0, ζ, 0)": {"ζ = 0": [0, 0, 0, 112, 133, 137, 150, 151, 154, 162, 177, 188, 196, 202, 207, 210, 229, 241, 250, 259, 260, 271, 292, 302, 368, 372, 385, 385, 388, 399], "ζ = 1/2": [62, 63, 82, 117, 119, 137, 138, 153, 154, 154, 173, 191, 197, 201, 211, 226, 232, 239, 241, 260, 261, 265, 284, 293, 359, 362, 383, 384, 385, 398], "ζ = 1": [96, 104, 109, 114, 115, 118, 138, 144, 162, 165, 166, 187, 188, 205, 222, 223, 228, 242, 255, 255, 259, 264, 275, 286, 345, 351, 382, 383, 383, 398]}, "(0, 0, ζ)": {"ζ = 0": [0, 0, 0, 112, 133, 137, 150, 151, 154, 162, 177, 188, 196, 202, 207, 210, 229, 241, 250, 259, 260, 271, 292, 302, 368, 372, 385, 385, 388, 399], "ζ = 1/4*": [40, 42, 65, 102, 112, 148, 151, 151, 159, 162, 171, 181, 194, 202, 202, 211, 229, 244, 256, 257, 260, 271, 293, 300, 368, 370, 386, 387, 387, 397], "ζ = 1/2": [76, 76, 80, 80, 120, 120, 154, 154, 158, 158, 185, 185, 189, 189, 201, 201, 246, 246, 251, 251, 269, 269, 296, 296, 369, 369, 386, 386, 392, 392]}}, "density_of_states": {"bin_width_cm-1": 25, "percent_of_modes": [0, 0, 1, 6, 5, 8, 8, 11, 12, 11, 11, 5, 1, 0, 9, 11, 0]}, "mean_frequency_cm-1": 232, "mean_frequency_by_element_cm-1": {"Sc": 218, "Ga": 147, "O": 360}, "debye_temperature_of_the_mean_frequency_K": 445, "widest_gap_cm-1": 18, "branch_groups": [{"branches": 24, "range_cm-1": [0, 327], "kinetic_energy_percent": {"Sc": 73, "Ga": 25}}, {"branches": 6, "range_cm-1": [345, 400], "kinetic_energy_percent": {"O": 91}}], "zero_point_energy_meV_per_atom": 43.1, "vibrational_free_energy_meV_per_atom": {"50 K": 43, "100 K": 41, "200 K": 29, "298 K": 7, "600 K": -102, "1000 K": -305}, "vibrational_entropy_J_per_K_mol_atoms": {"50 K": 1.3, "100 K": 6.3, "200 K": 17.3, "298 K": 25.7, "600 K": 42.1, "1000 K": 54.6}, "isochoric_heat_capacity_J_per_K_mol_atoms": {"50 K": 3.6, "100 K": 11.5, "200 K": 19.6, "298 K": 22.2, "600 K": 24.2, "1000 K": 24.7}, "isochoric_specific_heat_at_298_K_J_per_g_K": 0.504, "mean_on_site_force_constant_N_per_m": {"Sc": 135, "Ga": 100, "O": 125}, "rms_displacement_along_one_axis_at_298_K_Å": {"Sc": 0.073, "Ga": 0.085, "O": 0.075}, "rms_displacement_along_one_axis_at_0_K_Å": {"Sc": 0.044, "Ga": 0.043, "O": 0.056}, "rms_displacement_by_axis_at_298_K_Å": {"Sc": {"a": 0.072, "b": 0.076, "c": 0.072}, "Ga": {"a": 0.099, "b": 0.078, "c": 0.075}, "O": {"a": 0.076, "b": 0.077, "c": 0.072}}}, "structure": {"cell": {"a": 3.355, "b": 11.376, "c": 8.724}, "sites": [["Sc", "4c", 0, 0.0457, 0.25], ["Sc", "8f", 0, 0.3732, 0.0462], ["Ga", "4c", 0, 0.7455, 0.25], ["O", "4a", 0, 0, 0]], "relaxed_in": "r²SCAN", "starting_structure": "a calculated one from the Alexandria database"}, "ground_state": {"method": "r²SCAN", "program": "dft", "energy_above_hull_meV_per_atom": 0, "magnetic_order": "none"}, "notes_on_the_results": {"notes": ["The zone's boundary is listed only where a wave doubles the cell. The softest mode there has 72% of its kinetic energy on Ga and 28% on Sc. Ga moves furthest."]}, "run_times": {"this_property": ["r²SCAN single point, 101 runs: from 19 s (10 atoms, 768 k-points) to 5.7 min (40 atoms, 192 k-points) on 16 vCPUs, summing to 3.9 h.", "phonopy, phonon spectrum and thermal properties from given force constants (10 atoms): 2 s on 4 vCPUs (AMD EPYC).", "phonopy, phonon density of states from given force constants (10 atoms): 1 s on 4 vCPUs (AMD EPYC).", "phonopy, phonon dispersion from given force constants (10 atoms): 1 s on 4 vCPUs (AMD EPYC).", "Together these used 62 vCPU-hours."]}}